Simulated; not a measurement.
{"material": "amorphous Ge₁₅Te₄₆Se₃₉", "family": "infrared chalcogenide glasses", "design": {"base": "Te", "second": "Ge", "second_percent": 15, "third": "Se", "third_percent": 39, "fourth": null, "fourth_percent": 0}, "nominal_atomic_percent": {"Ge": 15.0, "Se": 39.0, "Te": 46.0}, "method": "One cell of this glass, which learned potentials quenched from the melt and DFT then relaxed. One cell's values scatter about the glass's. The melts were cooled under a load, which was chosen to bring six trial glasses near their measured densities. So fast a quench leaves more disorder than a real glass has, and the composition may really crystallise or unmix. VASP then calculated the cells in r²SCAN+rVV10 at one k-point, without spin. A cell counts as relaxed if no force is over 0.15 eV/Å. A learned potential proposes how the ions follow a strain or a field, and directions in which it slides are pinned. That can leave one cell's modulus a fifth too high. The moduli are Voigt's averages, an upper bound. Neighbours are counted within 0.4 Å of the sum of their covalent radii but not across four-membered rings, and their means are over the atoms. The mean bond length averages each kind of bond's median. The formation energy is from the elements' crystals and molecules, whose runs had their own cutoff and k-meshes, with no correction. The electrons' responses are plain r²SCAN's. The spectrum is of independent electrons on a finer mesh, with the empty bands raised by HSE06's shift. Tauc's line is fitted where α is 100,000 to 400,000 per cm. The index is at 1550 nm, from that spectrum alone. The index leaves out the defects' absorption, below the Tauc gap or under 0.25 eV in r²SCAN. A nearly gapless cell's index can be a fifth from the others'.", "check_against_measurements": {"summary": "Against measurements on chalcogenide films and glasses, this method's mean error, and its root-mean-square error in a change, were: density 3% low and 4% (32 cases, and 1 with no value); Young's modulus 14% low and 20% (32 cases); index 7% high and 11% (18 cases); dielectric constant κ 4% high and 24% (8 cases, and 2 with no value); Tauc gap 22% low and 29% (27 cases). Over amorphous materials of all sorts, they were 1% high and 2% for 50 bond lengths, and 1% high and 13% for 53 coordination numbers. Between like materials the Tauc gap did no better than predicting no change. There were too few cases to judge dielectric constant κ. No formation energy or thermal conductivity was compared.", "properties": {"density": {"bar": "met", "least_change_taken_as_resolved": "10%"}, "Young's modulus": {"bar": "missed, with an error in a change of 20%, against a bar of 13% and 44% for predicting no change", "least_change_taken_as_resolved": "22%"}, "refractive index": {"bar": "missed, with an error in a change of 11%, against a bar of 3.5% and 22% for predicting no change", "least_change_taken_as_resolved": "13%"}, "mean bond length": {"bar": "missed, with an error in a change of 2.7% among films, against a bar of 2% and 22% for predicting no change", "least_change_taken_as_resolved": "4%"}, "mean coordination number": {"bar": "missed, with an error in a change of 13% (15% among films), against a bar of 10% and 69% for predicting no change", "least_change_taken_as_resolved": "17%"}}, "failed": {"Tauc gap, between like materials": "an error in a change of 29%, against a bar of 9% and 24% for predicting no change"}}, "atoms_in_the_cell": {"Ge": 15, "Se": 39, "Te": 46}, "density_g_per_cm3": 4.966, "youngs_modulus_gpa": 17.024, "mean_coordination": 2.4, "mean_bond_length_angstrom": 2.576, "formation_energy_ev_per_atom": -0.028, "bulk_modulus_gpa": 13.764, "shear_modulus_gpa": 6.579, "failures": [], "structure_from_the_learned_potential": {"cubic_cell_side_angstrom": 14.939, "positions_angstrom": {"Ge": [[11.451, 8.537, 3.311], [3.15, 4.577, 7.577], [8.711, 6.878, 8.881], [2.058, 1.058, 13.774], [14.61, 9.313, 4.847], [2.432, 14.496, 4.42], [9.393, 1.677, 6.398], [9.732, 2.299, 2.823], [13.24, 11.654, 2.352], [11.698, 7.48, 8.466], [14.249, 14.729, 4.022], [10.056, 5.952, 2.643], [6.861, 3.622, 8.283], [14.541, 3.447, 12.963], [2.901, 3.078, 4.92]], "Se": [[8.891, 4.293, 3.866], [10.909, 0.131, 13.28], [7.317, 7.474, 10.705], [0.073, 1.954, 14.754], [13.109, 8.849, 9.833], [10.753, 3.615, 6.538], [8.94, 9.342, 14.35], [1.81, 6.27, 8.516], [11.402, 10.269, 1.688], [4.208, 1.137, 4.521], [7.055, 2.052, 6.485], [13.014, 5.173, 13.521], [12.27, 9.385, 5.346], [12.611, 13.012, 4.21], [7.161, 11.075, 1.473], [7.581, 5.621, 7.206], [4.665, 3.687, 9.204], [9.677, 0.476, 4.361], [9.77, 8.649, 7.69], [10.638, 5.846, 9.822], [9.165, 7.943, 3.567], [2.319, 2.08, 11.619], [0.291, 8.544, 14.385], [9.847, 5.842, 0.313], [8.055, 2.805, 10.116], [1.648, 4.362, 12.227], [13.904, 2.16, 11.046], [1.08, 14.466, 2.428], [0.502, 7.067, 4.567], [13.072, 6.338, 6.867], [0.208, 10.318, 2.749], [13.305, 1.983, 4.152], [0.659, 14.788, 5.988], [10.28, 0.199, 8.082], [4.295, 4.917, 5.508], [7.87, 2.106, 1.334], [1.596, 2.93, 6.876], [12.375, 6.378, 2.846], [1.538, 3.504, 3.042]], "Te": [[6.666, 8.389, 13.897], [7.781, 14.614, 0.591], [7.298, 5.659, 0.051], [13.594, 13.251, 0.368], [14.02, 4.828, 8.693], [2.446, 7.531, 2.962], [3.788, 7.269, 12.155], [10.519, 8.667, 12.369], [4.054, 1.36, 0.498], [2.938, 9.976, 12.839], [3.755, 9.043, 6.413], [3.704, 12.24, 4.586], [3.722, 7.992, 9.227], [6.238, 9.639, 9.744], [6.408, 8.503, 6.032], [13.273, 10.918, 8.344], [4.261, 0.136, 8.162], [12.199, 2.52, 1.889], [11.448, 12.497, 11.147], [5.95, 0.235, 12.373], [7.611, 10.9, 5.273], [4.73, 13.287, 14.501], [0.671, 10.579, 6.902], [10.734, 13.834, 0.538], [0.895, 13.453, 9.46], [8.706, 11.744, 11.203], [3.516, 3.971, 1.491], [14.487, 7.06, 12.485], [1.947, 13.354, 13.429], [10.768, 2.715, 13.725], [4.895, 4.567, 12.865], [3.145, 11.815, 1.589], [7.186, 12.669, 7.362], [14.445, 13.623, 11.801], [10.052, 12.844, 7.018], [7.722, 14.209, 10.462], [4.051, 12.351, 7.461], [12.545, 2.472, 7.995], [5.49, 10.934, 12.257], [4.999, 9.897, 2.195], [7.532, 13.088, 3.014], [11.364, 2.514, 10.903], [7.591, 4.4, 12.339], [3.39, 14.208, 10.666], [1.793, 6.557, 0.482], [12.193, 10.688, 13.115]]}}, "structure_relaxed_by_dft": {"cubic_cell_side_angstrom": 14.973, "positions_angstrom": {"Ge": [[11.599, 8.468, 3.239], [3.467, 4.893, 7.33], [9.046, 6.975, 9.12], [1.857, 1.092, 13.65], [14.72, 9.328, 4.665], [2.381, 14.78, 4.327], [9.771, 1.717, 6.599], [9.644, 2.234, 2.99], [13.213, 11.756, 2.365], [12.08, 7.433, 8.697], [14.232, 14.89, 3.908], [10.166, 5.823, 2.63], [7.115, 3.8, 8.414], [14.209, 3.254, 12.991], [3.043, 3.307, 4.74]], "Se": [[9.12, 4.295, 4.103], [10.326, 14.7, 13.463], [7.551, 7.81, 10.768], [0.054, 2.047, 14.873], [13.616, 8.848, 9.895], [11.225, 3.605, 6.655], [9.048, 9.244, 14.469], [2.26, 6.734, 8.216], [11.381, 10.335, 1.776], [4.251, 1.29, 4.396], [7.419, 2.121, 6.735], [12.606, 4.897, 13.599], [12.419, 9.251, 5.311], [12.757, 13.044, 4.327], [7.195, 11.063, 1.811], [7.94, 5.769, 7.393], [4.807, 3.923, 9.041], [9.808, 0.452, 4.573], [10.207, 8.703, 7.938], [10.933, 5.843, 10.053], [9.298, 7.886, 3.416], [1.997, 2.061, 11.451], [14.271, 8.395, 14.611], [9.621, 5.523, 0.33], [7.891, 2.936, 10.457], [1.161, 4.275, 12.056], [13.408, 1.536, 11.544], [1.028, 14.504, 2.349], [0.639, 7.1, 4.456], [13.422, 6.258, 7.098], [0.141, 10.322, 2.513], [13.284, 2.102, 3.847], [0.617, 0.301, 5.856], [10.638, 0.191, 8.268], [4.606, 5.059, 5.235], [7.565, 2.11, 1.837], [1.72, 3.404, 6.707], [12.486, 6.311, 2.661], [1.594, 3.598, 2.903]], "Te": [[6.711, 8.452, 14.252], [7.338, 14.695, 0.935], [7.112, 5.777, 0.455], [13.194, 13.434, 0.418], [14.31, 4.835, 9.023], [2.383, 7.56, 2.666], [3.486, 7.199, 11.778], [10.429, 8.874, 12.271], [3.982, 1.481, 0.187], [3.201, 9.042, 13.875], [4.12, 9.406, 6.15], [3.647, 12.537, 4.562], [4.103, 8.404, 8.77], [7.268, 10.082, 9.439], [6.655, 8.605, 5.443], [13.544, 10.769, 8.194], [4.141, 0.41, 8.073], [11.927, 2.389, 1.687], [11.829, 12.444, 10.948], [5.881, 14.8, 12.047], [8.189, 10.938, 5.465], [4.855, 12.874, 14.356], [0.795, 10.777, 6.562], [10.232, 13.805, 0.865], [0.634, 13.9, 9.177], [8.877, 11.554, 11.33], [3.396, 4.023, 1.142], [13.932, 6.895, 12.61], [1.687, 13.437, 13.32], [10.08, 2.28, 13.731], [4.526, 4.806, 12.761], [3.179, 11.5, 1.246], [7.354, 12.738, 7.668], [14.767, 12.442, 11.333], [10.244, 12.793, 7.364], [8.005, 14.142, 10.441], [4.137, 12.689, 7.343], [12.815, 2.488, 8.389], [4.969, 10.797, 12.467], [5.072, 9.906, 2.616], [7.593, 13.044, 3.385], [11.054, 2.441, 11.04], [7.272, 4.486, 12.638], [3.254, 14.275, 10.493], [1.168, 6.68, 0.351], [11.941, 11.012, 13.363]]}}, "run_times": ["melt and quench on a learned NEP in LAMMPS, and an anneal on PET-MAD-S 1.6, 6 runs (100 atoms): 957 to 1,253 s each on 4 vCPUs (AMD EPYC).", "r²SCAN+rVV10 relaxation in VASP, 6 runs (100 atoms): 702 to 2,620 s each on 16 vCPUs (AMD EPYC, Intel Xeon).", "r²SCAN response to a field in VASP, with no result, 3 runs: 86 to 13,178 s each on 16 vCPUs (AMD EPYC, Intel Xeon).", "r²SCAN+rVV10 elastic constants in VASP, 6 runs (100 atoms): 1,008 to 1,766 s each on 16 vCPUs (AMD EPYC, Intel Xeon).", "HSE06 levels in VASP, 4 runs (100 atoms): 256 to 315 s each on 16 vCPUs (AMD EPYC).", "r²SCAN optical spectrum in VASP, 4 runs (100 atoms): 435 to 680 s each on 16 vCPUs (AMD EPYC, Intel Xeon).", "r²SCAN response to a field in VASP (100 atoms): 2,032 s on 16 vCPUs (Intel Xeon).", "r²SCAN+rVV10 force constants in VASP (100 atoms): 869 s on 16 vCPUs (AMD EPYC)."]}